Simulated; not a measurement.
{"formula": "Ca2CuFeO3S", "space_group": "P4/nmm", "property": "dielectric response", "method": {"name": "r²SCAN finite displacements for the vibrations and the Born charges, by forces and Berry phases, and PBEsol+U (U = 3.5 eV on Fe) perturbation theory for the electronic permittivity, at 0 K, in its magnetic order and averaged over that order's domains", "program": "dft", "known_error": "In our tests on magnetic insulators, nearly all with a U, PBEsol's electronic permittivity on its own structures was typically 17% above the measured one (17 crystals, whose mean errors ran from 5 to 40%), and in CrN, where it stood in as it does here, both permittivities were about 35% above those of one measured film."}, "notes": ["The indices and the reflectance, at normal incidence, hold well below the gap and above the vibrations, and the polarisability is by Clausius and Mossotti's relation. A single permittivity is a mean over directions, and the single index and the reflectance follow from the mean electronic permittivity. The principal indices are listed lowest first, and the birefringence is their spread.", "Tensors have x along a and y in the plane of a and b, and a Born tensor is that of the atom at its site's listed position, with a row for each direction of the field. An element's sites are numbered in the structure's order.", "The listed frequencies are harmonic, at Γ and transverse, with each degenerate set given once. Stability away from Γ wasn't calculated.", "The remaining notes are on the crystal's structure and ground state.", "r²SCAN can choose the wrong magnetic order, or give one to a crystal that really has none."], "caution": "Some of these results are doubtful; see the notes after them.", "values": {"static_permittivity": 47.6, "electronic_permittivity": 6.62, "ionic_permittivity": 41.0, "refractive_index": 2.57, "principal_refractive_indices": [2.435, 2.64, 2.64], "birefringence": 0.205, "reflectance_below_the_gap": 0.194, "electronic_polarisability_Å3_per_formula_unit": 16.8, "static_permittivity_tensor": [[63.0, 0, 0], [0, 63.0, 0], [0, 0, 16.7]], "electronic_permittivity_tensor": [[6.97, 0, 0], [0, 6.97, 0], [0, 0, 5.93]], "born_charges_e": [{"site": "Ca1", "mean": 2.63, "tensor": [[2.57, 0, 0], [0, 2.57, 0], [0, 0, 2.76]]}, {"site": "Ca2", "mean": 2.6, "tensor": [[2.3, 0, 0], [0, 2.3, 0], [0, 0, 3.19]]}, {"site": "Cu", "mean": 0.72, "tensor": [[0.89, 0, 0], [0, 0.89, 0], [0, 0, 0.38]]}, {"site": "Fe", "mean": 3.79, "tensor": [[4.07, 0, 0], [0, 4.07, 0], [0, 0, 3.23]]}, {"site": "O1", "mean": -2.46, "tensor": [[-1.77, 0, 0], [0, -1.77, 0], [0, 0, -3.82]]}, {"site": "O2", "mean": -2.65, "tensor": [[-2.13, 0, 0], [0, -3.79, 0], [0, 0, -2.03]]}, {"site": "S", "mean": -1.98, "tensor": [[-2.14, 0, 0], [0, -2.14, 0], [0, 0, -1.66]]}], "infrared_active_frequencies_cm-1": [53, 64, 95, 141, 171, 188, 224, 241, 269, 307, 403, 627, 672], "permittivity_that_each_adds": [14.1, 17.8, 0.31, 0.02, 1.92, 1.78, 0.36, 0.59, 0.01, 2.71, 0.63, 0.51, 0.27], "other_optical_frequencies_cm-1": [66, 89, 90, 106, 142, 187, 226, 234, 237, 238, 253, 286, 308, 310, 467, 627, 672], "highest_polar_longitudinal_frequency_cm-1": 731}, "structure": {"origin_choice": 2, "cell": {"a": 3.8, "c": 14.951}, "sites": [["Ca", "2c", 0.25, 0.25, 0.1894], ["Ca", "2c", 0.25, 0.25, 0.4137], ["Cu", "2a", 0.75, 0.25, 0], ["Fe", "2c", 0.25, 0.25, 0.6893], ["O", "2c", 0.25, 0.25, 0.5629], ["O", "4f", 0.75, 0.25, 0.2877], ["S", "2c", 0.25, 0.25, 0.9027]], "relaxed_in": "r²SCAN", "starting_structure": "a calculated one from the Materials Project"}, "ground_state": {"method": "r²SCAN", "program": "dft", "energy_above_hull_meV_per_atom": 15, "magnetic_order": "antiferromagnetic"}, "notes_on_the_results": {"notes": ["Perturbation theory here doesn't take r²SCAN with spin, so the electronic permittivity is PBEsol+U's, on the same structure. HSE06 gave no electronic permittivity. The response to a field didn't converge with the k-points of our usual mesh, and no finer one was run. So PBEsol stood in for HSE06, with a U of 3.5 eV on Fe. In our tests PBEsol+U's value was 8 to 34% above HSE06's in seven magnets, and 81% in one with a narrow gap, so it doesn't compare well with another crystal's in HSE06.", "Of the 41.0 that the ions add to the mean permittivity, 17.8 comes from the vibration at 64 cm⁻¹ (kinetic energy 45% O, 28% Cu and 21% Ca) and 14.1 from that at 53 cm⁻¹ (48% Ca and 39% Cu). The polar vibrations' mean frequency, weighted by what each adds and taken over inverse squares, is 66 cm⁻¹.", "The lowest optical vibration's kinetic energy is 48% Ca and 39% Cu, and the highest one's 88% O and 12% Fe.", "With so narrow a gap the electronic permittivity can be far off.", "Whether it has a gap depends on its magnetic state, since it is a metal in at least one other that was tried.", "The structure's symmetry forbids piezoelectricity.", "For comparison, the crystal was relaxed again and calculated wholly in PBEsol, with a U of 3.5 eV on Fe. Its volume there is 1.5% smaller. Its gap on the k-mesh is then 1.05 eV. That gives a mean electronic permittivity of 6.67 and no firm static one, with the lowest vibration at 27i cm⁻¹. That relaxation, and any run in PBEsol with phonons or Berry phases, count in this record's times, but not in its values.", "A separate calculation in HSE06, on the structure that is given, and free to go on to a finer k-mesh, gave a mean electronic permittivity of 5.09.", "The remaining notes are on the crystal's structure and ground state.", "Without a U, the gap in r²SCAN of a compound with moments on an open d shell can be several times too narrow."]}, "run_times": {"this_property": ["r²SCAN finite-difference Γ-point phonons with their ground state, 2 runs (32 atoms, spin-polarised): 36 min (64 k-points) and 93 min (196 k-points) on 16 vCPUs (AMD EPYC).", "r²SCAN single point with Berry-phase polarisation, 21 runs (32 atoms, 147 k-points, spin-polarised): 3.8 to 11 min each on 16 vCPUs (AMD EPYC), summing to 2.6 h.", "HSE06 single point (32 atoms, 16 k-points, spin-polarised): 82 s on 16 vCPUs (AMD EPYC).", "HSE06 DFPT permittivity and Born charges with their ground state (32 atoms, 16 k-points, spin-polarised): 39 min on 32 vCPUs (AMD EPYC).", "PBEsol+U single point (32 atoms, 32 k-points, spin-polarised): 52 s on 4 vCPUs (AMD EPYC).", "PBEsol+U single point, 2 runs (32 atoms, 100 k-points, spin-polarised): 31 to 37 s each on 16 vCPUs (AMD EPYC).", "PBEsol+U single point with band energies, 4 runs (32 atoms, 100 k-points, spin-polarised): from 32 s (bands at 8 k-points) to 62 s (bands at 38 k-points) on 16 vCPUs (AMD EPYC), summing to 2.9 min.", "PBEsol+U DFPT permittivity and Born charges with their ground state (32 atoms, 64 k-points, 384-point k-mesh for the field's response in a reduced basis, spin-polarised): 26 min on 32 vCPUs (Intel Xeon).", "PBEsol+U relaxation (32 atoms, 32 k-points, spin-polarised, 6 steps): 29 s on 16 vCPUs (AMD EPYC).", "PBEsol+U DFPT Γ-point phonons, permittivity and Born charges with their ground state (32 atoms, 64 k-points, 384-point k-mesh for the field's response in a reduced basis, spin-polarised): 70 min on 32 vCPUs (Intel Xeon).", "Together these used 150 vCPU-hours."]}}